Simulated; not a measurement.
{"formula": "Ag2Cu2Cl5", "space_group": "P2_1/m", "property": "electric field gradients and quadrupole couplings", "method": {"name": "r²SCAN+U+rVV10 (U = 3 eV on Cu)", "program": "dft", "known_error": "In our tests on 74 crystals, none a known magnet or with a U, 83 quadrupole couplings lay typically 10% from the measured ones, but small ones can be far off, and in four salts with nearly degenerate d orbitals Fe's Mössbauer splittings were mostly 1.6 to 3 times too large."}, "notes": ["The gradients are for atoms at rest. Vzz is the tensor's principal value of largest size. A coupling is the size of eQVzz/h, for the isotope's tabulated quadrupole moment Q (Stone, IAEA, INDC(NDS)-0833, 2021). A site's number counts its element's sites in the structure's order.", "The gradients are those of the magnetic state, whose order, uneven filling of the orbitals or slight distortion can give a site a gradient or an asymmetry that the structure's symmetry forbids. Where it makes a site's atoms differ, the largest is given. An NQR line leaves out the hyperfine field of that order, which would split it.", "The remaining notes are on the crystal's structure and ground state.", "r²SCAN+U+rVV10 can choose the wrong magnetic order, or give one to a crystal that really has none.", "With a U, an order of the d orbitals can distort a crystal far more than it really does."], "caution": "Some of these results are doubtful; see the notes after them.", "values": {"sites": {"Ag1": {"Vzz_1e21_V_per_m2": -4.25, "asymmetry": 1.0}, "Ag2": {"Vzz_1e21_V_per_m2": 2.22, "asymmetry": 0.43}, "Cu": {"Vzz_1e21_V_per_m2": -3.77, "asymmetry": 0.82, "Vzz_axis": "at 75° to its shortest bond (to Cl)", "isotope": "63Cu", "quadrupole_coupling_size_MHz": 20.1, "highest_NQR_line_MHz": 11.1}, "Cl1": {"Vzz_1e21_V_per_m2": 3.68, "asymmetry": 0.85, "isotope": "35Cl", "quadrupole_coupling_size_MHz": 7.27, "highest_NQR_line_MHz": 4.05}, "Cl2": {"Vzz_1e21_V_per_m2": 11.9, "asymmetry": 0.33, "isotope": "35Cl", "quadrupole_coupling_size_MHz": 23.6, "highest_NQR_line_MHz": 12.0}, "Cl3": {"Vzz_1e21_V_per_m2": -13.5, "asymmetry": 0.28, "isotope": "35Cl", "quadrupole_coupling_size_MHz": 26.6, "highest_NQR_line_MHz": 13.5}, "Cl4": {"Vzz_1e21_V_per_m2": 11.9, "asymmetry": 0.45, "isotope": "35Cl", "quadrupole_coupling_size_MHz": 23.5, "highest_NQR_line_MHz": 12.1}}}, "structure": {"cell": {"a": 6.445, "b": 7.056, "c": 8.77, "beta": 110.25}, "sites": [["Ag", "2e", 0.3169, 0.25, 0.1615], ["Ag", "2e", 0.6534, 0.25, 0.977], ["Cu", "4f", 0.0063, 0.0461, 0.6958], ["Cl", "2a", 0, 0, 0], ["Cl", "2e", 0.1392, 0.25, 0.3966], ["Cl", "2e", 0.7356, 0.25, 0.6123], ["Cl", "4f", 0.3689, 0.0057, 0.7818]], "relaxed_in": "r²SCAN+U+rVV10 (U = 3 eV on Cu)", "starting_structure": "a calculated one from the Alexandria database"}, "ground_state": {"method": "r²SCAN+U+rVV10", "program": "dft", "energy_above_hull_meV_per_atom": 49, "magnetic_order": "antiferromagnetic"}, "notes_on_the_results": {"notes": ["By Löwdin's projections, Cu's d orbitals hold 9.67 electrons, and dxy + dx²−y² − (dxz + dyz)/2 − dz² is −0.26, with z along the axis of Vzz. These counts move charge from anions to cations, so they compare only between sites with like neighbours, and to about 0.03 electron. A positive imbalance makes Vzz more positive, but uneven p orbitals, which aren't counted, often outweigh it.", "Where the asymmetry is near 1, Vzz's sign and axis say little.", "The remaining notes are on the crystal's structure and ground state.", "The crystal's relaxation began in space group C2/m with 9 atoms in the primitive cell, and didn't keep that symmetry.", "The electrons with a U may settle in several states, and this is the lowest that a search found in this cell.", "Where a spin is spread over several atoms, as here, the gap in r²SCAN+U+rVV10 was mostly from a tenth to nearly all of HSE06's in our tests."]}, "run_times": {"this_property": ["r²SCAN+U+rVV10 single point with electric field gradients (36 atoms, 160 k-points, spin-polarised): 2.8 min on 32 vCPUs (Intel Xeon).", "r²SCAN+U+rVV10 single point (36 atoms, 160 k-points, spin-polarised): 4.5 min on 32 vCPUs (Intel Xeon).", "Together these used 3.9 vCPU-hours."]}}